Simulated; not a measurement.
{"formula": "MnFe8", "space_group": "I4/mmm", "property": "electric field gradients and quadrupole couplings", "method": {"name": "r²SCAN", "program": "dft", "known_error": "In our tests on 74 crystals, none a known magnet or with a U, 83 quadrupole couplings lay typically 10% from the measured ones, but small ones can be far off, and in four salts with nearly degenerate d orbitals Fe's Mössbauer splittings were mostly 1.6 to 3 times too large."}, "notes": ["The gradients are for atoms at rest. Vzz is the tensor's principal value of largest size. A coupling is the size of eQVzz/h, for the isotope's tabulated quadrupole moment Q (Stone, IAEA, INDC(NDS)-0833, 2021). A site's number counts its element's sites in the structure's order.", "The gradients are those of the magnetic state, whose order, uneven filling of the orbitals or slight distortion can give a site a gradient or an asymmetry that the structure's symmetry forbids. Where it makes a site's atoms differ, the largest is given. An NQR line leaves out the hyperfine field of that order, which would split it.", "The remaining notes are on the crystal's structure and ground state.", "r²SCAN puts the magnetic metals Cr, Fe and Co too low in energy beside many of their compounds, so one that has been made can seem unstable, most of all where that element is among its competing phases.", "r²SCAN can give a metal moments that are too large, or that the real one lacks, and can choose the wrong order."], "caution": "Some of these results are doubtful; see the notes after them.", "structure": {"cell": {"a": 8.434, "c": 3.007}, "sites": [["Mn", "2a", 0, 0, 0], ["Fe", "8h", 0.3297, 0.3297, 0], ["Fe", "8i", 0.3335, 0, 0]], "relaxed_in": "r²SCAN", "starting_structure": "a calculated one from the Alexandria database"}, "values": {"sites": {"Mn": {"Vzz_1e21_V_per_m2": -1.04, "asymmetry": 0.0, "Vzz_axis": "along c", "isotope": "55Mn", "quadrupole_coupling_size_MHz": 8.27, "highest_NQR_line_MHz": 2.48}, "Fe1": {"Vzz_1e21_V_per_m2": 2.22, "asymmetry": 0.89}, "Fe2": {"Vzz_1e21_V_per_m2": 1.51, "asymmetry": 0.89}}}, "ground_state": {"method": "r²SCAN", "program": "dft", "energy_above_hull_meV_per_atom": 47, "magnetic_order": "ferrimagnetic"}, "notes_on_the_results": {"notes": ["By Löwdin's projections, Mn's d orbitals hold 5.52 electrons, and dxy + dx²−y² − (dxz + dyz)/2 − dz² is −0.10, with z along the axis of Vzz. These counts move charge from anions to cations, so they compare only between sites with like neighbours, and to about 0.03 electron. A positive imbalance makes Vzz more positive, but uneven p orbitals, which aren't counted, often outweigh it.", "At Fe1 and Fe2, a coarser mesh of k-points may change the gradient by up to a quarter, or by 0.04 × 10²¹ V/m² where it is small.", "Where the asymmetry is near 1, Vzz's sign and axis say little.", "The remaining notes are on the crystal's structure and ground state.", "The crystal's relaxation moved far from the starting structure."]}, "run_times": {"this_property": ["r²SCAN single point with electric field gradients, 2 runs (9 atoms, spin-polarised): 45 s (2,187 k-points) and 80 s (3,993 k-points) on 16 vCPUs (AMD EPYC).", "r²SCAN single point (9 atoms, 1,029 k-points, spin-polarised): 38 s on 16 vCPUs (AMD EPYC).", "Together these used 43 vCPU-minutes."]}}